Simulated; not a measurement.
{"formula": "HgCdTe2", "space_group": "Pmn2_1", "property": "point defect", "of": {"defect": "In on Cd's site"}, "method": {"name": "DD-RSH-CAM supercell at one k-point, with the atoms held where r²SCAN+rVV10 left them after a search in PBEsol, and corrected for its size", "program": "VASP 6.6.1, with our DFT code for the band gap and the permittivities, and pydefect 0.10.1 for the correction", "known_error": "Seventeen donors' levels were 0.19 eV from measured ones on average, but the six deeper than 0.1 eV were 0.4 off and the worst 1.7."}, "notes": ["Those differ slightly, which adds to the error of any difference between the runs, and can by itself fail a check.", "Charges from +1 to −1 were calculated, in a supercell of 48 atoms whose images lie 11.0 Å apart. There, at one mean-value k-point, away from Γ, VASP relaxed twelve defect structures with PBEsol, and then, with r²SCAN+rVV10, the best at each charge that the defect held. A relaxation stops, often at its first step in the second functional, once it is predicted to gain under 4 meV more in the first or 8 meV in the second, and that gain is counted. One that runs out of steps may have up to 50 meV left. The size correction (after Kumagai and Oba) uses a static permittivity of 13.5 to 14.5 by axis, from our DFT code's perturbation theory with r²SCAN. That functional gives this crystal a direct gap of only 0.34 eV, so the permittivity is a rough one, from a coarse k-mesh that avoids the points of high symmetry.", "A shallow level's depth isn't the hybrid's own, since the model takes its mass and permittivity from the study in r²SCAN.", "The remaining notes are on the crystal's structure and ground state.", "The ground state's two gaps alone don't show whether spin–orbit coupling has inverted the bands.", "With spin–orbit coupling a gap in r²SCAN+rVV10 is usually too narrow, unless the bands are inverted, so it needn't be nearer the real one than the gap without."], "caution": "Some of these results are doubtful; see the notes after them.", "values": {"host_band_gap_eV": 1.0, "stable_charges": [1, 0], "transition_levels": [{"charges": "+1/0", "above_valence_band_eV": 1.0, "below_conduction_band_eV": 0.0, "kind": "shallow donor"}]}, "structure": {"cell": {"a": 4.604, "b": 7.965, "c": 7.568}, "sites": [["Hg", "2a", 0, 0.0829, 0], ["Cd", "2a", 0, 0.4177, 0.4997], ["Te", "2a", 0, 0.0841, 0.3739], ["Te", "2a", 0, 0.4173, 0.8729]], "relaxed_in": "r²SCAN+rVV10", "starting_structure": "a calculated one from the Alexandria database"}, "ground_state": {"method": "r²SCAN+rVV10", "program": "our DFT code", "energy_above_hull_meV_per_atom": 9, "magnetic_order": "none"}, "notes_on_the_results": {"notes": ["VASP then ran DD-RSH-CAM on two of the defect's structures and on the perfect cell, with the atoms held. Those are the states that were stable in r²SCAN or might become so, and the hybrid hasn't tested any other charge. The valence-band top is the perfect cell's highest level, moved by r²SCAN's step from its k-point to the true top, and the gap of 1.0 eV is DD-RSH-CAM's by our DFT code. These values leave out spin–orbit coupling, which narrows the ground state's gap by 0.23 eV. DD-RSH-CAM's share of exact exchange falls from 100% at short range to 10% at long range, which is the inverse of the crystal's electronic permittivity, and is half way between at 0.4 Å.", "As the Fermi level rises through the gap, the defect's charge goes from +1 to 0. (+1/0) is shallow: no deeper state of its electron was found, and a hydrogen-like model with a calculated band mass of 0.065 free-electron masses binds it by under 0.01 eV. No negative state was found to be stable in the gap.", "Counting from the valence-band top, the study from r²SCAN+rVV10's energies, in HSE06's gap of 0.7 eV, has (+1/0) shallow, under 0.01 eV from the conduction-band bottom by a hydrogen-like model.", "At a charge of +1, it has 4 Te at 2.83 Å, where Cd had 4 Te at 2.82 Å.", "With so narrow a gap in r²SCAN the bands are far from parabolic, so the band mass is rough, and so is a shallow level's depth. Only the nearest neighbours are listed, so longer bonds may be left out.", "Another form of this crystal is 5 meV per atom lower, so this one may be unstable to a distortion that this supercell can't hold.", "The remaining notes are on the crystal's structure and ground state.", "In r²SCAN+rVV10, a gap as narrow as this crystal's is often half the real one, or less."]}, "run_times": {"this_property": ["Our DFT code, r²SCAN DFPT permittivity and Born charges with their ground state (8 atoms, 144 k-points, further k-points of its own for the field's response): 83 s on 16 vCPUs (AMD EPYC).", "Our DFT code, RPA@r²SCAN dielectric matrix at one q-point with its ground state (8 atoms, 2 k-points, 1,158 empty bands, 150 eV screening cutoff): 25 s on 16 vCPUs (AMD EPYC).", "Our DFT code, DD-RSH-CAM single point (8 atoms, 54 k-points): 1.9 min on 16 vCPUs (AMD EPYC).", "Our DFT code, r²SCAN single point, 2 runs (8 atoms): 10 s (45 k-points) and 20 s (144 k-points) on 4 vCPUs.", "Our DFT code, r²SCAN single point with band energies (8 atoms, 90 k-points, bands at 111 k-points): 14 s on 16 vCPUs (AMD EPYC).", "Our DFT code, r²SCAN single point with band energies, 2 runs (8 atoms, 90 k-points, bands at 4 k-points): 15 to 18 s each on 4 vCPUs (AMD EPYC).", "Our DFT code, HSE06 single point (8 atoms, 54 k-points): 1.8 min on 16 vCPUs (AMD EPYC).", "Our DFT code, r²SCAN single point with band energies (8 atoms, 72 k-points, bands at 4 k-points): 15 s on 4 vCPUs (AMD EPYC).", "Our DFT code, r²SCAN DFPT permittivity and Born charges with their ground state (8 atoms, 45 k-points): 3.0 min on 16 vCPUs (AMD EPYC).", "Our DFT code, r²SCAN DFPT Γ-point phonons with their ground state (8 atoms, 45 k-points): 15 min on 16 vCPUs (AMD EPYC).", "pydefect, finite-size charge corrections, 13 runs: 1 to 2 s each on 4 vCPUs, summing to 23 s.", "Its runs, timed or not, include those on the perfect crystal, and the semilocal search for the defect's structures."]}}